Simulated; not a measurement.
{"formula": "La2GaGe3", "space_group": "Fmmm", "property": "plasma frequency and Fermi velocity", "method": {"name": "r²SCAN", "program": "The DFT code and BoltzTraP2 26.3.1", "known_error": "In our tests on 28 metals, its plasma frequencies missed the measured ones by 13% in the median and were mostly too high, most of all in the magnets Fe and FeSn, at 1.7 and 2.6 times the measured."}, "notes": ["BoltzTraP2 interpolated the bands from 2293 irreducible k-points. The sums over the Fermi surface are at 300 K, without spin–orbit coupling. The plasma frequency is Drude's, unscreened. All electrons are taken to have one mean free path λ, which isn't calculated. Correlations that make electrons heavier are left out."], "structure": {"cell": {"a": 8.704, "b": 8.382, "c": 15.685}, "sites": [["La", "8f", 0.25, 0.25, 0.25], ["La", "8g", 0.2459, 0, 0], ["Ga", "8i", 0, 0, 0.3342], ["Ge", "8i", 0, 0, 0.1749], ["Ge", "16m", 0, 0.2503, 0.416]], "relaxed_in": "r²SCAN", "starting_structure": "a calculated one from the Alexandria database"}, "values": {"plasma_frequency_eV": 3.77, "rms_fermi_velocity_1e5_m_per_s": 5.5, "resistivity_times_mean_free_path_1e-16_ohm_m2": 20.3, "lowest_plasma_frequency_eV": 3.32, "highest_plasma_frequency_eV": 4.46, "resistivity_times_mean_free_path_along_best_axis_1e-16_ohm_m2": 16.0, "resistivity_times_mean_free_path_along_worst_axis_1e-16_ohm_m2": 23.6}, "ground_state": {"method": "r²SCAN", "program": "dft", "energy_above_hull_meV_per_atom": 56, "magnetic_order": "none"}, "notes_on_the_results": {"notes": ["The plasma frequency is 4.46 eV along c, 3.43 along b and 3.32 along a, with a root mean square of 3.77. On their own k-mesh, these sums have 0.43 states per eV and atom at the Fermi level.", "The resistivity times λ is 16.0 × 10⁻¹⁶ Ω m² along c, 23.3 along b and 23.6 along a, with a harmonic mean of 20.3."]}, "run_times": {"this_property": ["r²SCAN single point with band energies, 10 runs (12 atoms, 189 k-points): from 13 s (bands at 54 k-points) to 71 s (bands at 1,147 k-points) on 16 vCPUs, summing to 7.2 min.", "BoltzTraP2, band interpolation and Boltzmann transport, 5 runs (12 atoms): from 4 s (8 bands, 54 irreducible k-points) to 29 s (8 bands, 2,293 irreducible k-points) on 4 vCPUs (Intel Xeon), summing to 48 s.", "Together these used 2.0 vCPU-hours."]}}